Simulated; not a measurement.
{"title": "A matched pair for the selective deposition of HfO₂: HfCl₄, with Si(nBu)(OH)₃ as the inhibitor, on W(110) and on Si₃N₄", "precursor": "HfCl₄ [hafnium tetrachloride]", "inhibitor": "Si(nBu)(OH)₃ [butyltrihydroxysilane]", "co-reactant": "H₂O [water]", "series": ["Selective deposition: each precursor, after Si(nBu)(OH)₃ [butyltrihydroxysilane], on two surfaces. The first is bare W(110), and the second is amorphous Si₃N₄ with 4.3 NH₂ and 4.3 NH per nm²", "Selective deposition: HfCl₄ [hafnium tetrachloride], after each inhibitor, on two surfaces. The first is bare W(110), and the second is amorphous Si₃N₄ with 4.3 NH₂ and 4.3 NH per nm²"], "method": "Plane-wave PAW DFT, on periodic slabs. Learned potentials quenched any glass and proposed the poses and paths, and r²SCAN+rVV10 refined the lowest, so it gives the structures, bond lengths and charges. The other functionals' energies are single points on those structures, with hybrids only where the slab has a gap. A lower pose or path may exist, and only a few sorts of first reaction were searched. On a layer those were up to three sorts at what is left of the surface, and one attack on the inhibitor.", "known_errors": "Such calculations failed our test of whether they predict a measured selectivity. A kinetic rule, which we fixed beforehand, turned their energies into a call of growth on one surface, on the other, or with no selectivity. It was right for 22 of 50 published cases (44%), where always saying “no selectivity” is right for 25. Of the 25 selective cases it got 6 and had 3 backwards, and it called 9 of the other 25 selective. Where all the functionals agreed it was right for 19 of 38. On 24 further cases it got 11, as does that same guess. This tests the slabs, the energies and that rule together, and says nothing of any one energy's accuracy. The simpler comparisons of rates that are given here weren't tested themselves, and neither they nor the methods' agreement should be read as a forecast of whether or where a film grows. Each surface is one small, ideal patch, which is taken to stay as it is. A rate is that of the most reactive site that was found, however scarce, so a face with few such sites can seem as reactive as one with many. Steps, grain boundaries, dirt, later reactions, the precursor's decomposition in the gas and the growth of nuclei are left out, so a ratio of first steps' rates isn't a film's selectivity. This method's transition states missed our check against measurements: r²SCAN+rVV10 put 18 of 19, mostly of small molecules on silicon and metals, lower against the gas than experiments do, and was off by 0.38 eV on average (76% of their mean size, or 3.7 decades in a rate at 250 °C), and rev-vdW-DF2 by 0.30 eV (59%). A second check judged r²SCAN+rVV10's mean errors by pass marks that we fixed beforehand. Its measurements are mostly of small molecules, and its desorptions mostly of weakly bound ones, near 200 K. The 55 free-energy barriers to desorption from metals were 22% off, mostly too high, which passes, but is no better than guessing one value for all (rev-vdW-DF2 was 30% off, mostly too low, and misses). Without Au and Ag r²SCAN+rVV10's error is 32%, which would miss. The 31 on bare oxides and graphite were 18% off, which passes (rev-vdW-DF2 was 29% off, and misses). The 20 prefactors of desorption were 1.5 decades off, mostly too high, which only just passes, but is no better than guessing one value for all. The 16 free-energy barriers to a first reaction on metals were 26% off, mostly too low, which misses (rev-vdW-DF2 was 26% off, mostly too low, and misses). The 14 free-energy barriers to a layer's decomposition on metals were 51% off, mostly too high, which misses, and is no better than guessing one value for all (rev-vdW-DF2 was 50% off, and misses). The worst was four times too high, in a perfect layer that left its fragments no free site, and 3 more layers gave no value. The 10 chances that a precursor reacts at a collision were 4.2 decades off, too high in 8, which misses, and is no better than guessing one value for all (rev-vdW-DF2 was 4.0 decades off, too high in 8, and misses). About half of those references are our estimates from the dose that saturates a face, whereas the calculation is for its best site. The 12 chances that H₂ or CH₄ reacts at a collision with a metal were 1.6 decades off, too high in 12, which passes (rev-vdW-DF2 was 1.0 decades off, too high in 10, and passes). The 43 full layers' densities were 27% off, which misses. On metals the outcome was right for 42 of 43 molecules that react on heating, and 18 of 27 that leave whole, which misses. Another 5 of its slowest cases hadn't ended. No rate was checked for a precursor of Mo, Ru or Hf, on a native oxide, or for any precursor on a layer. The Si₃N₄ slab isn't in its lowest form. The values here count from the slab as it was prepared, unless they say otherwise.", "definitions": "Energies are electronic ones, in eV, with no zero-point term. A binding energy, a top and a reaction energy count from the surface and the molecule apart, and are negative where they lie lower. A reaction's top is its highest saddle, or what stands in for one, and its products may lie higher still. Its barrier is that top above the whole molecule's bound state, as it's given. No barrier was searched between that state and the gas or a path's start, so the desorption barrier is taken as the binding's size. A reaction's values are those of the site where its path was followed, and its product may lie lower at another. A table of the fastest reaction's rates takes each method's own fastest at each temperature. But on a layer each reaction's way in from the gas was followed too, and gives the top where it's the harder step. A layer's loss counts from the intact layer, with any co-reactant apart. It's that of one of the better-held molecules, so a weaker one may go sooner, and the last ones later. A method that has no value for it is given r²SCAN+rVV10's in the fates. Those and the uptakes are a freshly dosed layer's, before any co-reactant. A star marks what is bound to the surface, and ·H a molecule or ligand that has taken up a hydrogen.", "rates": {"about": "Rates are by transition-state theory, from each named method's energies on r²SCAN+rVV10's structures, with a value for each temperature. The spread is the range of the methods' logarithms. rev-vdW-DF2 and optB88-vdW are close kin, so their agreement shows little. Gases are ideal, with their translation, rigid rotation, symmetry number and spin. Calculated vibrations are r²SCAN+rVV10's harmonic ones, of the whole molecule and of the surface's light atoms that it engages. A small imaginary one counts as real, and any under 50 cm⁻¹ is raised to that. Vibrations from the clean face are r²SCAN+rVV10's harmonic ones for the same sort of state without the inhibitor, so they leave out any entropy that crowding takes. Estimated vibrations come from a rule of ours, which turns a gas's rigid motions into soft vibrations and is fitted to calculated ones, so their prefactors are only typical ones. On 919 calculated states, most of them outside that fit, it misses the free energy's thermal part by 12% on average (about 13-fold in a rate at 280 °C), and by far more with bulky ligands, so it's shifted to match a like calculated state where there is one. Every site is taken to cover 0.2 nm², to match the calculated one, to ignore its neighbours and to trap each molecule that strikes it while it's empty. Desorption follows from that by detailed balance. “At once” marks a constant over kT/h, about 10¹³ s⁻¹, where this theory fails and no spread is given. A reaction's rate is how fast an unreacted site is converted for good, if that were its only reaction. A product can fall back until its by-product leaves, or until a further step uses it up, which is assumed to take a second. Only the time that a site spends unreacted is counted, so a rate can exceed that step's. A layer's group that leaves as a molecule counts as lost only once it's in the gas. An H atom that splits off an arriving molecule on a metal is assumed not to return. The rate includes the wait for a molecule, so it can't exceed the collisions, and methods that all reach that limit may still differ on the barrier. Tunnelling, other conformers and a weakly bound molecule's free gliding are left out, so the spread isn't the whole error. These are single steps on an ideal face, and not rates of growth.", "celsius": [150, 250, 350], "pressures_Pa": {"precursor": 10, "inhibitor": 100, "co-reactant": 100}}, "surfaces": {"W(110)": {"is": "bare W(110)", "work_function_eV": {"r²SCAN+rVV10": 4.99}}, "Si₃N₄": {"is": "amorphous Si₃N₄ with 4.3 NH₂ and 4.3 NH per nm²", "note": "This is one patch of 1.2 nm² of one glass, whose sites differ from each other and from other patches'. Its top has tetrahedra that share an edge, which may be unusually reactive.", "slab's_band_edges_from_the_vacuum_eV": {"r²SCAN+rVV10": {"highest_filled": -4.53, "lowest_empty": -0.76}, "HSE06-D3(BJ)": {"highest_filled": -5.15, "lowest_empty": -0.75}}}}, "precursor_on_the_clean_surfaces": {"W(110)": {"cell": "1.13 nm², 64 atoms before the gas, 3×3 k-points and 510 eV", "whole_molecule": {"held_by": "4 bonds between its Hf and the face's W and 3 bonds between its Cl and the face's W", "shortest_distances_Å": {"its Hf to the face's W": 2.76, "its Cl to the face's W": 2.51}, "its_most_stretched_bond": "Hf–Cl, by 10%", "bader_charge_of_the_bound_molecule_e": -0.65, "binding_energy_eV": {"r²SCAN+rVV10": -3.09, "rev-vdW-DF2": -2.74, "optB88-vdW": -2.7, "spread": "0.39 eV (13%)"}, "vibrations": "calculated", "desorption": {"log10_prefactor_per_second_at_250_C": 17.4, "log10_rate_constant_per_second": {"r²SCAN+rVV10": [-18.1, -11.3, -6.7], "rev-vdW-DF2": [-14.0, -8.0, -3.9], "optB88-vdW": [-13.5, -7.6, -3.6], "spread": [4.6, 3.7, 3.1]}}}, "fastest_reaction_by_r²SCAN+rVV10_at_250_C": {"equation": "HfCl₄ → HfCl₃* + Cl*", "doubts": ["Some of these results are doubtful; see the notes after them."], "sort": "scission of its Hf–Cl bond", "lengths_at_its_top_Å": {"Hf–Cl, parting": 3.27}, "bader_charge_of_the_gas's_atoms_at_its_end_e": -1.16, "reaction_energy_eV": {"rev-vdW-DF2": -2.66, "optB88-vdW": -2.48}, "vibrations": "calculated", "log10_prefactor_per_second_at_250_C": 12.2, "notes_on_the_results": {"doubts": ["By r²SCAN+rVV10 at 250 °C its product mostly falls back, so its rate rests on the assumed further step, and would be higher if that is quicker, as when its parts move apart on the metal or one of them desorbs."]}}}, "Si₃N₄": {"whole_molecule": {"held_by": "2 bonds between its Hf and the face's N and 1 hydrogen bond between its Cl and the face's H", "shortest_distances_Å": {"its Hf to the face's N": 2.32, "its Cl to the face's H": 2.37}, "its_most_stretched_bond": "Hf–Cl, by 7%", "bader_charge_of_the_bound_molecule_e": -0.2, "binding_energy_eV": {"r²SCAN+rVV10": -2.08, "rev-vdW-DF2": -1.84, "optB88-vdW": -2.03, "HSE06-D3(BJ)": -2.35, "ωB97M-V": -2.29, "spread": "0.51 eV (25%)"}, "vibrations": "calculated", "desorption": {"log10_prefactor_per_second_at_250_C": 17.7, "log10_rate_constant_per_second": {"r²SCAN+rVV10": [-5.6, -1.1, 1.9], "rev-vdW-DF2": [-2.8, 1.1, 3.8], "optB88-vdW": [-5.0, -0.7, 2.3], "HSE06-D3(BJ)": [-8.9, -3.8, -0.3], "ωB97M-V": [-8.2, -3.2, 0.1], "spread": [6.1, 4.9, 4.1]}}}, "fastest_reaction_by_r²SCAN+rVV10_at_250_C": {"equation": "N–H* + HfCl₄ → N–HfCl₃* + HCl", "sort": "exchange of its Cl with the face's N–H", "lengths_at_its_top_Å": {"N–H, parting": 1.52, "Hf–Cl, parting": 4.18, "Hf–N, forming": 2.13}, "reaction_energy_with_the_by_product_in_the_gas_eV": {"r²SCAN+rVV10": -0.81, "rev-vdW-DF2": -0.64, "optB88-vdW": -0.76, "HSE06-D3(BJ)": -1.02, "ωB97M-V": -0.99, "spread": "0.38 eV (47%)"}, "desorption_barrier_of_the_by_product_eV": {"r²SCAN+rVV10": 0.48, "rev-vdW-DF2": 0.44, "optB88-vdW": 0.48, "HSE06-D3(BJ)": 0.49, "ωB97M-V": 0.37, "spread": "0.12 eV (25%)"}, "vibrations": "calculated", "log10_prefactor_per_second_at_250_C": 12.0}}}, "inhibitor_on_the_clean_surfaces": {"W(110)": {"cell": "1.13 nm², 64 atoms before the gas, 3×3 k-points and 540 eV", "doubts": ["Some of these results are doubtful; see the notes after them."], "whole_molecule": {"held_by": "2 bonds between its Si and the face's W and 4 bonds between its O and the face's W", "shortest_distances_Å": {"its Si to the face's W": 2.6, "its O to the face's W": 2.17}, "its_most_stretched_bond": "Si–O, by 23%", "bader_charge_of_the_bound_molecule_e": -0.86, "binding_energy_eV": {"r²SCAN+rVV10": -2.2, "rev-vdW-DF2": -1.84, "optB88-vdW": -1.8, "spread": "0.40 eV (18%)"}, "vibrations": "calculated", "desorption": {"log10_prefactor_per_second_at_250_C": 20.8, "log10_rate_constant_per_second": {"r²SCAN+rVV10": [-4.9, 0.0, 3.4], "rev-vdW-DF2": [-0.6, 3.6, 6.3], "optB88-vdW": [-0.1, 3.9, 6.6], "spread": [4.8, 3.9, 3.2]}}}, "fastest_reaction_by_r²SCAN+rVV10_at_250_C": {"equation": "Si(nBu)(OH)₃ → C₄H₁₁O₃Si* + H*, by O–H scission", "doubts": ["Some of these results are doubtful; see the notes after them."], "sort": "scission of its O–H bond", "lengths_at_its_top_Å": {"O–H, parting": 1.2}, "bader_charge_of_the_gas's_atoms_at_its_end_e": -1.19, "reaction_energy_eV": {"r²SCAN+rVV10": -3.48, "rev-vdW-DF2": -3.02, "optB88-vdW": -3.1, "spread": "0.46 eV (13%)"}, "vibrations": "calculated and estimated", "log10_prefactor_per_second_at_250_C": 13.4, "notes_on_the_results": {"doubts": ["Its reaction energy is that of a lower form of the product, to which no way was calculated."]}}, "other_reactions": [{"equation": "Si(nBu)(OH)₃ → Si(nBu)(OH)₂* + OH*", "doubts": ["Some of these results are doubtful; see the notes after them."], "r²SCAN+rVV10": {"reaction_energy_eV": -2.78}, "notes_on_the_results": {"doubts": ["Its reaction energy is that of a lower form of the product, to which no way was calculated."]}}, {"equation": "Si(nBu)(OH)₃ → C₄H₁₁O₃Si* + H*, by C–H scission", "doubts": ["Some of these results are doubtful; see the notes after them."], "r²SCAN+rVV10": {"reaction_energy_eV": -2.39}, "notes_on_the_results": {"doubts": ["On its path the molecule comes near its periodic image, so the values include that contact.", "Its reaction energy is that of a lower form of the product, to which no way was calculated."]}}], "notes_on_the_results": {"doubts": ["The bound molecule has a bond far longer than in the gas (Si–O, by 23%), so it's only loosely called whole."]}}, "Si₃N₄": {"whole_molecule": {"held_by": "2 hydrogen bonds between its H and the face's N and 1 hydrogen bond between its O and the face's H", "shortest_distances_Å": {"its H to the face's N": 1.81, "its O to the face's H": 2.09}, "its_most_stretched_bond": "O–H, by 4%", "bader_charge_of_the_bound_molecule_e": -0.1, "binding_energy_eV": {"r²SCAN+rVV10": -1.44, "rev-vdW-DF2": -1.32, "optB88-vdW": -1.54, "HSE06-D3(BJ)": -1.54, "ωB97M-V": -1.42, "spread": "0.22 eV (15%)"}, "vibrations": "calculated", "desorption": {"log10_prefactor_per_second_at_250_C": 20.2, "log10_rate_constant_per_second": {"r²SCAN+rVV10": [4.1, 7.2, 9.3], "rev-vdW-DF2": [5.7, 8.4, 10.3], "optB88-vdW": [3.0, 6.3, 8.5], "HSE06-D3(BJ)": [3.0, 6.3, 8.5], "ωB97M-V": [4.5, 7.5, 9.5], "spread": [2.7, 2.1, 1.8]}}}, "fastest_reaction_by_r²SCAN+rVV10_at_250_C": {"equation": "Si(nBu)(OH)₃ → C₄H₁₁O₃Si* + H*, by O–H scission, opening one of the face's Si–N bonds", "doubts": ["Some of these results are doubtful; see the notes after them."], "sort": "scission of its O–H bond", "lengths_at_its_top_Å": {"O–H, parting": 2.13, "N–Si, parting": 1.9, "H–N, forming": 1.02, "O–Si, forming": 2.43}, "bader_charge_of_the_gas's_atoms_at_its_end_e": -0.56, "reaction_energy_eV": {"r²SCAN+rVV10": -2.11, "rev-vdW-DF2": -1.93, "optB88-vdW": -2.19, "HSE06-D3(BJ)": -2.11, "ωB97M-V": -2.06, "spread": "0.26 eV (12%)"}, "vibrations": "calculated", "log10_prefactor_per_second_at_250_C": 12.3, "notes_on_the_results": {"doubts": ["On its path the molecule comes near its periodic image, so the values include that contact.", "Its reaction energy is that of a lower form of the product, to which no way was calculated."]}}, "other_reactions": [{"equation": "NH₂* + Si(nBu)(OH)₃ → C₄H₁₁O₃Si* + NH₃"}, {"equation": "N–H* + Si(nBu)(OH)₃ → N–Si(nBu)(OH)₂* + H₂O"}]}}, "inhibitor_layers": {"W(110)": {"form": "a layer of SiC₄H₁₁O₃ from Si(nBu)(OH)₃, held by O–W bonds (Si(nBu)(OH)₃ → SiC₄H₁₁O₃* + ½ H₂)", "doubts": ["Some of these results are doubtful; see the notes after them."], "molecules_in_the_cell": 8, "molecules_per_nm2": 5.4, "height_Å": 8.9, "bonds_to_the_face": {"O–W": {"for_each_molecule": 2.6, "mean_Å": 2.23}}, "share_of_the_face_hidden_from_above": 1.0, "widest_opening_from_above_Å": 0.0, "widest_opening_with_one_missing_Å": 0.2, "energy_of_adding_the_first_eV": {"r²SCAN+rVV10": -2.56, "rev-vdW-DF2": -2.29, "optB88-vdW": -2.44, "spread": "0.27 eV (11%)"}, "loss_by_heat": {"equation": "2 SiC₄H₁₁O₃* → SiC₄H₁₀O₃* + C₄H₁₀ + SiH₂O₃*", "doubts": ["Some of these results are doubtful; see the notes after them."], "reaction_energy_eV": {"r²SCAN+rVV10": -0.2, "rev-vdW-DF2": -0.32, "optB88-vdW": -0.28, "spread": "0.12 eV (60%)"}, "vibrations": "calculated and estimated", "log10_rate_of_crossing_its_top_per_molecule_per_second": {"r²SCAN+rVV10": [-12.7, -7.6, -4.1], "rev-vdW-DF2": [-11.4, -6.6, -3.3], "optB88-vdW": [-13.1, -8.0, -4.4], "spread": [1.7, 1.4, 1.1]}, "notes_on_the_results": {"doubts": ["Bonds other than its own changed too, and the energies include that.", "In 2 SiC₄H₁₁O₃* → SiC₄H₁₀O₃* + C₄H₁₀ + SiH₂O₃* nothing was followed to the gas. Its products lie where the path ended, which may be far above their lowest places. So the molecule may decompose nearly as fast as it crosses that top."]}}, "notes_on_the_results": {"doubts": ["The program warned of the cell with 8 molecules (density in vacuum).", "The program warned of the cell with 9 molecules (density in vacuum)."]}}, "Si₃N₄": {"form": "a layer of SiC₄H₁₁O₃ from Si(nBu)(OH)₃, held by O–Si bonds, in place of some of the face's NH₂ (Si(nBu)(OH)₃ + NH₂* → SiC₄H₁₁O₃* + NH₃)", "molecules_in_the_cell": 4, "molecules_per_nm2": 3.4, "height_Å": 6.3, "bonds_to_the_face": {"O–Si": {"for_each_molecule": 1.0, "mean_Å": 1.63}}, "hydrogen_bonds": {"the face's N–H to its O": {"for_each_molecule": 0.8, "mean_Å": 2.15}, "its O–H to the face's N": {"for_each_molecule": 0.8, "mean_Å": 1.95}}, "share_of_the_face_hidden_from_above": 0.95, "widest_opening_from_above_Å": 1.1, "widest_opening_with_one_missing_Å": 4.2, "face's_protons_left_in_the_cell": {"N–H": 7}, "energy_of_adding_the_first_eV": {"r²SCAN+rVV10": -1.64, "rev-vdW-DF2": -1.54, "optB88-vdW": -1.74, "HSE06-D3(BJ)": -1.75, "ωB97M-V": -1.65, "spread": "0.21 eV (13%)"}, "loss_by_heat": {"equation": "C₄H₁₁O₃Si* + H* → C₄H₁₀ + H₂O₃Si*", "reaction_energy_with_the_by_product_in_the_gas_eV": {"r²SCAN+rVV10": 0.07, "rev-vdW-DF2": 0.13, "optB88-vdW": 0.28, "HSE06-D3(BJ)": 0.12, "ωB97M-V": 0.04, "spread": "0.24 eV"}, "vibrations": "calculated", "log10_rate_per_molecule_per_second": {"r²SCAN+rVV10": [-22.6, -15.9, -11.4], "rev-vdW-DF2": [-22.8, -16.1, -11.5], "optB88-vdW": [-23.7, -16.9, -12.2], "HSE06-D3(BJ)": [-23.9, -17.0, -12.3], "ωB97M-V": [-24.6, -17.5, -12.7], "spread": [2.0, 1.6, 1.3]}}, "loss_by_H₂O": {"equation": "C₄H₁₁O₃Si* + H₂O → Si(nBu)(OH)₃ + OH*", "reaction_energy_with_the_by_product_in_the_gas_eV": {"r²SCAN+rVV10": 1.29, "rev-vdW-DF2": 1.24, "optB88-vdW": 1.52, "HSE06-D3(BJ)": 1.43, "ωB97M-V": 1.34, "spread": "0.28 eV (22%)"}, "vibrations": "calculated", "log10_rate_per_molecule_per_second": {"r²SCAN+rVV10": [-14.0, -11.2, -9.3], "rev-vdW-DF2": [-14.4, -11.5, -9.5], "optB88-vdW": [-11.1, -9.2], "HSE06-D3(BJ)": [-16.3, -13.0, -10.8], "ωB97M-V": [-14.8, -11.9, -9.8]}}}}, "precursor_on_a_full_layer": {"W(110)": {"cell": "1.48 nm², with 236 atoms in the slab and its layer, 2×2 k-points and a cutoff of 540 eV", "whole_molecule": {"held_by": "no bond or hydrogen bond, going by distances", "shortest_distances_Å": {"its Hf to an inhibitor's H": 2.74}, "height_of_its_Hf_above_the_undisturbed_layer's_highest_heavy_atom_Å": 2.1, "bader_charge_of_the_bound_molecule_e": -0.07, "binding_energy_eV": {"r²SCAN+rVV10": -0.38, "rev-vdW-DF2": -0.35, "optB88-vdW": -0.54, "spread": "0.19 eV (50%)"}, "vibrations": "estimated", "desorption": {"log10_rate_constant_per_second": {"r²SCAN+rVV10": ["at once", "at once", "at once"], "rev-vdW-DF2": ["at once", "at once", "at once"], "optB88-vdW": [11.4, 12.4, 13.0]}}}}, "Si₃N₄": {"doubts": ["Some of these results are doubtful; see the notes after them."], "whole_molecule": {"held_by": "bonding of its Hf to an inhibitor's O and hydrogen bonding of its Cl to an inhibitor's H", "shortest_distances_Å": {"its Cl to an inhibitor's H": 2.11, "its Hf to an inhibitor's O": 2.11}, "height_of_its_Hf_above_the_undisturbed_layer's_highest_heavy_atom_Å": -2.2, "bader_charge_of_the_bound_molecule_e": -0.13, "binding_energy_eV": {"r²SCAN+rVV10": -1.06, "rev-vdW-DF2": -0.72, "optB88-vdW": -1.03, "HSE06-D3(BJ)": -1.04, "ωB97M-V": -1.37, "spread": "0.65 eV (61%)"}, "vibrations": "estimated", "desorption": {"log10_prefactor_per_second_at_250_C": 18.8, "log10_rate_constant_per_second": {"r²SCAN+rVV10": [6.2, 8.6, 10.3], "rev-vdW-DF2": [10.2, 11.9, 13.0], "optB88-vdW": [6.5, 8.9, 10.5], "HSE06-D3(BJ)": [6.4, 8.7, 10.4], "ωB97M-V": [2.5, 5.6, 7.7], "spread": [7.7, 6.3, 5.3]}}}, "other_reactions": [{"equation": "N–H* + HfCl₄ → N–HfCl₃* + HCl", "doubts": ["Some of these results are doubtful; see the notes after them."], "r²SCAN+rVV10": {"reaction_energy_with_the_by_product_in_the_gas_eV": 0.92}, "notes_on_the_results": {"doubts": ["Its saddle wasn't followed down to the reactants and the products.", "Other bonds changed too, or an inhibitor was pushed up, and the energies include that."]}}], "notes_on_the_results": {"doubts": ["The whole precursor also has a lower state between the inhibitors. In r²SCAN+rVV10 it lies at -1.75 eV from the gas, and a held structure on that way in at -0.50. The rates don't wait in it, and so may be too high where it's cool.", "Other bonds changed too, or an inhibitor was pushed up, and the energies include that."]}}}, "precursor_on_a_layer_with_one_molecule_missing": {"W(110)": {"cell": "1.48 nm², with 217 atoms in the slab and its layer, 2×2 k-points and a cutoff of 540 eV", "whole_molecule": {"held_by": "no bond or hydrogen bond, going by distances", "shortest_distances_Å": {"its Cl to an inhibitor's H": 2.94}, "height_of_its_Hf_above_the_undisturbed_layer's_highest_heavy_atom_Å": 1.4, "bader_charge_of_the_bound_molecule_e": -0.05, "binding_energy_eV": {"r²SCAN+rVV10": -0.4, "rev-vdW-DF2": -0.32, "optB88-vdW": -0.54, "spread": "0.22 eV (55%)"}, "vibrations": "estimated", "desorption": {"log10_rate_constant_per_second": {"r²SCAN+rVV10": ["at once", "at once", "at once"], "rev-vdW-DF2": ["at once", "at once", "at once"], "optB88-vdW": [11.4, 12.4, 13.0]}}}, "notes_on_the_results": {"doubts": ["The search met a form of the layer that lies 0.65 eV below the one that it was given, and its energies count from that."]}}, "Si₃N₄": {"whole_molecule": {"held_by": "bonding of its Hf to the face's N, bonding of its Hf to an inhibitor's O and hydrogen bonding of its Cl to an inhibitor's H", "shortest_distances_Å": {"its Cl to an inhibitor's H": 2.21, "its Hf to an inhibitor's O": 2.3, "its Hf to the face's N": 2.36}, "height_of_its_Hf_above_the_undisturbed_layer's_highest_heavy_atom_Å": -3.8, "bader_charge_of_the_bound_molecule_e": -0.1, "binding_energy_eV": {"r²SCAN+rVV10": -1.75, "rev-vdW-DF2": -1.47, "optB88-vdW": -1.74, "HSE06-D3(BJ)": -1.89, "ωB97M-V": -1.95, "spread": "0.48 eV (27%)"}, "vibrations": "estimated", "desorption": {"log10_prefactor_per_second_at_250_C": 18.8, "log10_rate_constant_per_second": {"r²SCAN+rVV10": [-2.0, 2.0, 4.7], "rev-vdW-DF2": [1.2, 4.6, 6.9], "optB88-vdW": [-1.9, 2.0, 4.7], "HSE06-D3(BJ)": [-3.7, 0.6, 3.5], "ωB97M-V": [-4.4, 0.0, 3.0], "spread": [5.6, 4.6, 3.9]}}}, "fastest_reaction_by_r²SCAN+rVV10_at_250_C": {"equation": "[C₄H₁₀O₃Si]H* + HfCl₄ → [C₄H₁₀O₃Si]HfCl₃* + HCl, where the inhibitor's group is in square brackets", "sort": "an attack at the inhibitor's own O–H", "vibrations": "estimated", "notes_on_the_results": {"doubts": ["Its energy rises all the way to its products, with no transition state.", "The search met a form of the layer that lies 0.21 eV below the one that it was given, and its energies count from that."]}}, "other_reactions": [{"equation": "N–H* + HfCl₄ → N–HfCl₃* + HCl", "doubts": ["Some of these results are doubtful; see the notes after them."], "notes_on_the_results": {"doubts": ["Its saddle wasn't followed down to the reactants and the products.", "The search met a form of the layer that lies 0.21 eV below the one that it was given, and its energies count from that.", "Other bonds changed too, or an inhibitor was pushed up, and the energies include that."]}}], "notes_on_the_results": {"doubts": ["The search met a form of the layer that lies 0.21 eV below the one that it was given, and its energies count from that."]}}}, "comparison": {"about": "These are calculated steps on ideal slabs, and no forecast of whether or where a film grows, even where the methods agree. A rule that we built on such steps called 22 of 50 published cases of selective deposition rightly (44%), where always saying “no selectivity” gets 25. What follows comes from the same states as the rates above. The precursor's uptake is how often an empty site gains it for at least a second. Where the bound molecule stays that long, every collision is assumed to count, less any that a calculated saddle before that state turns back. Otherwise it's the collisions times the chance of its likeliest reaction that leaves its central atom there. It has a range where a product can fall back or carry that atom off, or where the whole molecule, if it ignored its neighbours, would fill most sites but leaves within a second, as the further step that uses that state up takes a second or no time. Where r²SCAN+rVV10 has a by-product leave within that second, its calculated exit is the further step, and gives no range. By our own criterion the inhibitor stays where a lone molecule takes the layer's form within 100 s at 100 Pa, and then can't return to the gas within a second. A form that loses an H to a metal, or an acidic one to a bare metallic nitride's N or a metal's adsorbed O (whose hop to the metal is assumed), stays instead unless it's over 0.2 eV uphill in free energy, with that H adsorbed or gone as H₂ at 0.1 Pa, and always where we lack the H's energy. The layer is then taken to be complete, unless heat removes one of its molecules, or takes one over the top of a scission on a metal (other than a β hydrogen's), within a second, which may only thin it, and the precursor then has no rate. Nor has it where a form that wouldn't last crosses such a top, or loses one of two fragments other than H, sooner than it returns to the gas. Otherwise, where no form stays the surface is taken to be clean, though a few molecules may still break there, and where only another form does, whose layer wasn't calculated, the precursor has no rate. A layer is full by our own cut-off on what a further molecule gains, and a missing molecule's site is as it was before the inhibitor came. Further bonds, cross-links and reactions of a molecule's leftover ligands are left out, and only a few sorts of loss were searched. A form that has given off a by-product is assumed not to return, though on a hydroxylated oxide it might, by taking a neighbouring OH's proton.", "the_inhibitor's_fate": {"W(110)": {"r²SCAN+rVV10": ["stays", "stays", "stays"], "rev-vdW-DF2": ["stays", "stays", "stays"], "optB88-vdW": ["stays", "stays", "stays"]}, "Si₃N₄": {"r²SCAN+rVV10": ["stays", "stays", "stays"], "rev-vdW-DF2": ["stays", "stays", "stays"], "optB88-vdW": ["stays", "stays", "stays"], "HSE06-D3(BJ)": ["stays", "stays", "stays"], "ωB97M-V": ["stays", "stays", "stays"]}}, "log10_of_the_precursor's_uptake_on_W(110)_over_that_on_Si₃N₄": {"without the inhibitor": {"r²SCAN+rVV10": [0.0, 0.0, 0.0], "rev-vdW-DF2": [0.0, 0.0, 0.0], "optB88-vdW": [0.0, 0.0, 0.0], "spread": [0.0, 0.0, 0.0]}}, "at_250_C": {"the inhibitor": "By r²SCAN+rVV10, on W(110) the inhibitor stays, and on Si₃N₄ it stays. On W(110) each of its molecules keeps a reactive group on its Si, whose further reactions are left out. On W(110) no rate is given for the layer's loss by H₂O. On Si₃N₄ one more molecule would still lower the free energy, by about 0.7 eV, so a real layer may be denser, and may block better. On Si₃N₄ each of its molecules keeps a reactive group on its Si, whose further reactions are left out.", "without the inhibitor": "By r²SCAN+rVV10, on W(110) the precursor binds by 3.1 eV and stays, and is assumed to be taken up at every collision, which is an upper limit, as any barrier on its way in is left out. On Si₃N₄ the precursor binds by 2.1 eV and stays, and is assumed to be taken up at every collision, which is an upper limit, as any barrier on its way in is left out. Its calculated uptake is within tenfold on the two by all 3 methods. It's over 1 s⁻¹ on both by all 3 methods."}}}